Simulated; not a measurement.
{"material": "amorphous Ge₇Sb₆Te₈₀Se₇", "family": "selector and phase-change alloys", "design": {"base": "Te", "second": "Se", "second_percent": 7, "third": "Ge", "third_percent": 7, "fourth": "Sb", "fourth_percent": 6}, "nominal_atomic_percent": {"Ge": 7.0, "Sb": 6.0, "Se": 7.0, "Te": 80.0}, "method": "One cell of this glass, which learned potentials quenched from the melt and DFT then relaxed. One cell's values scatter about the glass's. The melts were cooled under a load, which was chosen to bring six trial glasses near their measured densities. So fast a quench leaves more disorder than a real glass has, and the composition may really crystallise or unmix. VASP then calculated the cells in r²SCAN+rVV10 at one k-point, without spin. A cell counts as relaxed if no force is over 0.15 eV/Å. A learned potential proposes how the ions follow a strain or a field, and directions in which it slides are pinned. That can leave one cell's modulus a fifth too high. The moduli are Voigt's averages, an upper bound. Neighbours are counted within 0.4 Å of the sum of their covalent radii but not across four-membered rings, and their means are over the atoms. The mean bond length averages each kind of bond's median. The formation energy is from the elements' crystals and molecules, whose runs had their own cutoff and k-meshes, with no correction. The electrons' responses are plain r²SCAN's. The spectrum is of independent electrons on a finer mesh, with the empty bands raised by HSE06's shift. Tauc's line is fitted where α is 100,000 to 400,000 per cm. The index is at 1550 nm, from that spectrum alone. The index leaves out the defects' absorption, below the Tauc gap or under 0.25 eV in r²SCAN. A nearly gapless cell's index can be a fifth from the others'.", "check_against_measurements": {"summary": "Against measurements on chalcogenide films and glasses, this method's mean error, and its root-mean-square error in a change, were: density 3% low and 4% (32 cases, and 1 with no value); Young's modulus 14% low and 20% (32 cases); index 7% high and 11% (18 cases); dielectric constant κ 4% high and 24% (8 cases, and 2 with no value); Tauc gap 22% low and 29% (27 cases). Over amorphous materials of all sorts, they were 1% high and 2% for 50 bond lengths, and 1% high and 13% for 53 coordination numbers. Between like materials the Tauc gap did no better than predicting no change. There were too few cases to judge dielectric constant κ. No formation energy or thermal conductivity was compared.", "properties": {"density": {"bar": "met", "least_change_taken_as_resolved": "10%"}, "Young's modulus": {"bar": "missed, with an error in a change of 20%, against a bar of 13% and 44% for predicting no change", "least_change_taken_as_resolved": "22%"}, "refractive index": {"bar": "missed, with an error in a change of 11%, against a bar of 3.5% and 22% for predicting no change", "least_change_taken_as_resolved": "13%"}, "mean bond length": {"bar": "missed, with an error in a change of 2.7% among films, against a bar of 2% and 22% for predicting no change", "least_change_taken_as_resolved": "4%"}, "mean coordination number": {"bar": "missed, with an error in a change of 13% (15% among films), against a bar of 10% and 69% for predicting no change", "least_change_taken_as_resolved": "17%"}}, "failed": {"Tauc gap, between like materials": "an error in a change of 29%, against a bar of 9% and 24% for predicting no change"}}, "atoms_in_the_cell": {"Ge": 7, "Sb": 6, "Se": 7, "Te": 80}, "density_g_per_cm3": 5.551, "youngs_modulus_gpa": 18.031, "mean_coordination": 2.52, "mean_bond_length_angstrom": 2.8, "formation_energy_ev_per_atom": 0.066, "bulk_modulus_gpa": 15.164, "shear_modulus_gpa": 6.925, "failures": [], "structure_from_the_learned_potential": {"cubic_cell_side_angstrom": 15.086, "positions_angstrom": {"Ge": [[7.166, 0.28, 5.941], [10.662, 0.557, 6.849], [6.531, 2.753, 3.296], [14.608, 6.038, 1.22], [4.744, 8.264, 4.246], [4.672, 1.43, 10.528], [12.817, 4.284, 3.8]], "Sb": [[0.223, 11.53, 12.122], [9.203, 5.188, 3.125], [15.023, 4.447, 7.874], [11.182, 12.153, 6.681], [13.883, 0.21, 5.451], [6.681, 1.586, 13.981]], "Se": [[8.823, 1.956, 6.356], [12.354, 5.595, 1.862], [7.062, 4.733, 4.504], [10.36, 14.021, 8.526], [11.304, 14.212, 4.981], [5.334, 1.421, 4.92], [14.548, 10.336, 5.367]], "Te": [[11.475, 9.22, 12.197], [12.701, 2.056, 7.311], [10.363, 10.17, 1.589], [2.961, 10.788, 12.78], [9.008, 8.014, 3.552], [2.456, 13.703, 5.806], [5.444, 13.162, 11.835], [4.921, 12.275, 4.227], [9.325, 7.086, 10.038], [10.446, 1.461, 11.257], [14.986, 7.765, 5.05], [12.419, 11.949, 10.937], [13.067, 6.853, 7.962], [9.431, 2.956, 0.013], [5.978, 8.472, 1.958], [0.828, 9.564, 9.695], [10.962, 5.015, 5.5], [6.07, 4.593, 8.7], [3.185, 3.543, 10.233], [14.706, 6.415, 13.69], [6.826, 11.081, 2.371], [5.604, 7.887, 13.866], [1.461, 1.924, 8.196], [5.852, 12.272, 14.609], [13.68, 9.05, 13.924], [1.981, 10.332, 7.126], [0.942, 0.389, 2.273], [6.528, 13.85, 7.971], [14.718, 4.14, 10.688], [8.056, 14.968, 11.784], [3.634, 0.072, 1.8], [8.855, 12.104, 13.501], [7.102, 14.698, 0.916], [2.071, 6.305, 7.823], [14.896, 13.543, 14.194], [8.73, 1.54, 2.583], [13.285, 3.347, 13.866], [9.115, 11.074, 10.264], [11.04, 12.51, 0.179], [4.037, 14.807, 8.613], [5.966, 6.407, 11.48], [12.471, 1.826, 3.165], [11.475, 8.007, 4.897], [7.109, 2.246, 10.228], [4.545, 4.356, 12.664], [13.909, 12.035, 1.228], [5.218, 3.329, 1.087], [8.458, 11.497, 5.963], [2.172, 9.453, 0.035], [10.191, 4.219, 12.527], [3.02, 10.257, 4.12], [1.005, 3.923, 1.718], [0.99, 3.18, 14.062], [6.5, 10.505, 11.008], [1.707, 1.332, 5.411], [4.423, 10.672, 8.606], [4.08, 0.573, 12.949], [9.025, 9.091, 13.741], [10.084, 6.486, 14.428], [3.37, 6.156, 3.618], [8.785, 5.049, 8.323], [13.21, 9.562, 9.115], [12.153, 14.81, 12.7], [0.146, 4.602, 4.66], [12.338, 1.135, 0.102], [14.381, 13.121, 7.358], [8.079, 13.629, 4.183], [2.942, 6.95, 14.17], [3.104, 12.945, 0.076], [0.441, 12.96, 3.542], [9.653, 9.302, 8.151], [0.029, 8.352, 2.29], [5.214, 8.023, 8.354], [3.65, 4.903, 6.049], [12.101, 10.708, 3.934], [7.514, 5.117, 0.272], [12.266, 5.507, 10.325], [13.605, 14.349, 9.72], [6.66, 8.152, 6.024], [1.047, 14.0, 10.951]]}}, "structure_relaxed_by_dft": {"cubic_cell_side_angstrom": 15.312, "positions_angstrom": {"Ge": [[7.292, 0.275, 6.042], [10.806, 0.573, 7.001], [6.682, 2.728, 3.378], [14.799, 5.999, 1.194], [4.826, 8.488, 4.307], [4.777, 1.495, 10.637], [13.074, 4.233, 3.871]], "Sb": [[0.211, 11.752, 12.479], [9.329, 5.167, 3.158], [15.261, 4.568, 8.026], [11.228, 12.438, 6.958], [14.084, 0.186, 5.613], [6.859, 1.496, 14.012]], "Se": [[8.976, 1.959, 6.408], [12.571, 5.5, 1.907], [7.241, 4.692, 4.605], [10.37, 14.292, 8.684], [11.457, 14.402, 5.166], [5.453, 1.4, 4.976], [14.477, 10.541, 4.912]], "Te": [[11.614, 9.349, 12.359], [12.892, 1.992, 7.547], [10.931, 10.148, 1.39], [2.986, 11.048, 13.124], [9.123, 8.024, 3.433], [2.541, 14.026, 5.83], [5.638, 13.213, 11.959], [4.953, 12.586, 4.161], [9.485, 7.122, 10.143], [10.515, 1.609, 11.48], [14.972, 7.793, 4.995], [12.695, 12.146, 11.085], [13.266, 6.959, 8.09], [9.531, 3.055, 15.225], [5.983, 8.693, 1.954], [0.775, 9.63, 9.999], [11.183, 4.996, 5.562], [6.017, 4.711, 8.959], [3.164, 3.57, 10.508], [14.887, 6.398, 13.892], [6.881, 11.289, 2.324], [5.513, 8.281, 13.787], [1.42, 2.0, 8.448], [6.003, 12.443, 14.806], [13.9, 9.016, 14.012], [1.873, 10.479, 7.47], [0.956, 0.489, 2.343], [6.57, 14.092, 8.073], [14.858, 4.154, 10.802], [8.204, 15.267, 11.871], [3.589, 0.305, 1.58], [9.179, 12.352, 13.688], [7.231, 14.901, 0.82], [2.141, 6.385, 7.906], [0.066, 13.795, 14.591], [8.864, 1.534, 2.506], [13.559, 3.274, 14.133], [9.363, 11.222, 10.541], [11.584, 12.538, 0.023], [4.133, 15.238, 8.616], [5.939, 6.455, 11.576], [12.802, 1.776, 3.228], [11.456, 7.914, 5.019], [7.197, 2.384, 10.308], [4.549, 4.484, 12.916], [14.379, 12.169, 1.257], [5.386, 3.41, 1.203], [8.581, 11.737, 6.0], [2.202, 9.56, 0.088], [10.343, 4.729, 12.89], [3.106, 10.498, 4.193], [1.117, 3.982, 1.76], [0.97, 2.965, 14.403], [6.742, 10.617, 11.198], [1.688, 1.387, 5.653], [4.303, 10.761, 8.732], [4.254, 0.477, 13.014], [9.345, 9.466, 14.2], [10.249, 6.674, 14.926], [3.372, 6.392, 3.735], [8.733, 5.219, 8.35], [13.383, 9.619, 9.375], [12.125, 15.1, 12.776], [0.159, 4.82, 4.693], [12.341, 1.05, 15.29], [14.531, 13.233, 7.493], [8.183, 13.871, 4.24], [3.1, 7.066, 14.456], [3.22, 13.162, 0.034], [0.528, 13.283, 3.636], [9.743, 9.389, 8.372], [15.309, 8.328, 2.252], [5.231, 8.173, 8.374], [3.796, 5.091, 6.119], [11.99, 10.781, 4.188], [7.573, 5.164, 0.441], [12.39, 5.544, 10.381], [13.987, 14.456, 9.872], [6.749, 8.339, 6.084], [1.202, 14.033, 11.12]]}}, "run_times": ["melt and quench on a learned NEP in LAMMPS, and an anneal on PET-MAD-S 1.6, 6 runs (100 atoms): 733 to 1,074 s each on 4 vCPUs (AMD EPYC, Intel Xeon).", "r²SCAN+rVV10 relaxation in VASP, 6 runs (100 atoms): 1,076 to 3,139 s each on 16 vCPUs (AMD EPYC, Intel Xeon).", "r²SCAN response to a field in VASP, with no result, 3 runs: 88 to 117 s each on 16 vCPUs (AMD EPYC).", "r²SCAN+rVV10 elastic constants in VASP, 5 runs (100 atoms): 1,076 to 1,765 s each on 16 vCPUs (AMD EPYC, Intel Xeon).", "HSE06 levels in VASP, 4 runs (100 atoms): 162 to 426 s each on 16 vCPUs (AMD EPYC, Intel Xeon).", "r²SCAN optical spectrum in VASP, 4 runs (100 atoms): 495 to 732 s each on 16 vCPUs (AMD EPYC, Intel Xeon).", "r²SCAN response to a field in VASP (100 atoms): 6,788 s on 16 vCPUs (AMD EPYC).", "r²SCAN+rVV10 elastic constants in VASP, with no result: 509 s on 16 vCPUs (AMD EPYC)."]}